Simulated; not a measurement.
{"material": "amorphous Ni₆₁Au₂₂B₁₇", "nominal_atomic_percent": {"Au": 22.0, "B": 17.0, "Ni": 61.0}, "how_its_cells_were_made": "The learned potential PET-MAD-S 1.6 cooled 6 melts of about 100 atoms (starting temperature 3600 to 4000 K) at 98 to 110 K/ps, with its pressure corrected to DFT's, to 45% of their starting temperature, and then to 300 K in a few ps. VASP, in r²SCAN at one k-point, without spin, then relaxed each glass's atoms and volume at 0 K. So fast a quench leaves more disorder than a real glass has, and the composition may really crystallise or unmix.", "caution": "Some of these results are doubtful; see the notes after them.", "cell": "Number 4 of 6. One cell's values scatter about the glass's.", "atoms_in_the_cell": {"Au": 23, "B": 17, "Ni": 62}, "structure": {"method": "A learned potential's quench, relaxed in r²SCAN by VASP.", "cubic_cell_side_angstrom": 10.591, "positions_angstrom": {"Au": [[9.1, 7.56, 7.54], [0.98, 9.53, 1.15], [3.4, 5.55, 6.49], [1.6, 5.13, 9.11], [7.89, 4.64, 9.2], [9.51, 8.58, 10.16], [0.04, 0.56, 3.41], [9.39, 8.49, 2.74], [2.75, 0.16, 2.94], [6.21, 2.99, 7.94], [0.84, 6.5, 2.34], [9.97, 4.77, 7.39], [1.12, 6.98, 7.19], [4.72, 3.66, 10.33], [5.39, 5.61, 8.35], [2.6, 4.74, 1.19], [3.43, 1.26, 0.6], [9.99, 5.93, 0.02], [9.93, 6.78, 4.93], [0.86, 9.25, 5.5], [4.47, 0.47, 5.07], [0.02, 1.62, 0.77], [2.67, 4.34, 3.95]], "B": [[4.25, 6.29, 1.34], [5.75, 10.22, 8.62], [7.05, 5.62, 2.12], [2.7, 2.16, 6.74], [10.12, 3.13, 5.93], [7.02, 0.72, 0.93], [5.44, 3.5, 4.07], [6.34, 7.98, 0.32], [9.05, 0.31, 5.24], [3.41, 8.39, 9.92], [2.81, 1.62, 8.71], [2.19, 9.25, 8.78], [7.38, 7.57, 6.1], [0.14, 0.62, 7.85], [9.2, 3.75, 3.12], [6.12, 10.35, 3.69], [5.16, 7.36, 4.33]], "Ni": [[1.5, 7.73, 9.86], [4.59, 9.01, 3.17], [2.02, 8.46, 3.39], [3.55, 8.22, 5.29], [3.36, 3.47, 8.08], [8.61, 8.92, 5.23], [7.93, 7.13, 1.15], [7.05, 9.04, 7.44], [1.82, 2.53, 2.31], [1.49, 3.72, 6.14], [7.22, 4.09, 3.35], [2.23, 0.2, 7.18], [5.33, 8.24, 9.09], [6.44, 1.8, 3.82], [4.18, 2.44, 3.04], [8.07, 0.02, 3.54], [8.0, 2.07, 10.35], [4.81, 9.26, 0.61], [7.25, 6.7, 4.32], [8.94, 4.49, 5.04], [6.21, 8.92, 4.99], [5.77, 7.15, 2.3], [0.38, 9.26, 8.16], [7.4, 7.19, 9.35], [8.8, 10.53, 1.17], [0.16, 1.24, 5.94], [6.27, 2.62, 1.47], [3.69, 6.43, 10.05], [9.47, 0.51, 9.34], [6.86, 9.29, 1.95], [8.47, 2.11, 2.26], [10.09, 3.42, 9.7], [4.44, 1.3, 7.55], [5.36, 0.53, 2.06], [6.02, 5.86, 0.31], [7.1, 0.5, 5.81], [8.15, 4.26, 1.1], [1.41, 0.4, 9.52], [1.8, 6.61, 4.78], [6.78, 3.45, 5.59], [5.7, 1.15, 10.02], [3.79, 10.28, 9.19], [0.26, 3.19, 4.05], [1.91, 2.87, 10.13], [4.29, 3.09, 5.72], [4.79, 9.54, 7.02], [3.65, 6.63, 3.28], [7.3, 0.76, 8.26], [5.47, 7.19, 6.41], [9.0, 5.71, 2.82], [3.03, 7.86, 1.29], [2.27, 1.82, 4.83], [3.32, 7.88, 7.9], [7.43, 5.63, 6.62], [9.09, 2.28, 7.51], [10.57, 4.02, 1.71], [5.32, 5.32, 4.78], [9.1, 10.35, 7.08], [8.72, 2.16, 4.74], [5.1, 4.7, 2.32], [0.98, 2.38, 8.01], [7.13, 9.71, 10.1]]}}, "density": {"method": "The volume that VASP's r²SCAN gave after the learned potential's quench.", "known_error": "Against 31 measured amorphous metals it was 3% high on average, and its root-mean-square error in a change was 9%.", "g_per_cm3": 11.7}, "resistivity": {"method": "Calculated by the Kubo–Greenwood formula, in r²SCAN without spin, by our plane-wave PAW DFT code, at 500 eV on a shifted 3×3×3 mesh. The formula's delta function is broadened to a half-width of 0.1 eV at 1/e of its height. The conductivity is averaged over the axes. The structure is VASP's relaxed one, with no thermal motion, so the temperature enters only by the Fermi function. Spin–orbit coupling, localisation beyond the cell, and a real sample's impurities, voids and surfaces are left out.", "known_error": "It narrowly missed our bar on 93 measured amorphous metals with under 40% of Mn, Fe and Co. It was about 10% low on average, and the root-mean-square error of the logarithm was 26% (32% among films), against 53% for one constant. By a split made afterwards, the 71 that are based on transition metals give 21% against 28%, with 83% of clearly different pairs in the right order, where our bar is 85%. All ten that measure over 300 µΩ cm came out at 0.4 to 0.7 of that. Only one of the 93 held nitrogen, and none was a boride or phosphide of an early transition metal.", "cautions": ["Some of these results are doubtful; see the notes after them."], "at_300_k_microohm_cm": 88.5, "at_other_broadenings_microohm_cm": {"0.05 eV": 78.8, "0.2 eV": 106.0, "0.4 eV": 131.0}, "notes_on_the_results": {"cautions": ["Halving or doubling the broadening changes it by over a fifth, so it isn't converged.", "Among the 16 checked alloys that were calculated at under 100 µΩ cm, one constant did nearly as well as this method (27% against 24%), and so good a conductor can need a larger cell."]}}, "density_of_states": {"method": "Our sums over the same levels, in r²SCAN without spin, by our plane-wave PAW DFT code, each broadened by exp(−x²/s²) with s = 0.15 eV, and counting both spins.", "known_error": "It wasn't checked against measurements. A measured Sommerfeld coefficient is larger than the bare one, by the electrons' coupling to vibrations and spins.", "at_the_fermi_level_per_ev_and_atom": 0.67}, "notes_on_the_results": {"caution": ["Some or all of this alloy's cells have partly unmixed, into domains about as wide as a cell. So the values can depend on the cell's size, and needn't be a uniform glass's."]}, "run_times": ["r²SCAN ground state and Kubo–Greenwood sums in our DFT code (102 atoms): 202 s on 16 vCPUs (AMD EPYC)."]}